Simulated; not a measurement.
{"formula": "Ba4Ag3Au", "space_group": "Pm", "property": "Mössbauer parameters", "of": {"nucleus": "197Au"}, "method": {"name": "r²SCAN", "program": "dft", "known_error": "Those of linear gold(I) were 11 to 38% too small, and those of square-planar gold(III) up to 1.9 mm/s off, most of all where the measured one is near zero."}, "notes": ["Spin–orbit coupling is left out, which can move the gradients at and beside Au. In our tests it moved some heavy elements' by next to nothing, and Bi's in Bi₂Se₃ by over half.", "The line was fitted to shifts from −1.47 to +2.45 mm/s, so one outside that range may be further off."], "structure": {"cell": {"a": 6.592, "b": 4.956, "c": 8.668, "beta": 90.14}, "sites": [["Ba", "1a", 0, 0, 0], ["Ba", "1a", 0.2295, 0, 0.4883], ["Ba", "1b", 0.4899, 0.5, 0.8617], ["Ba", "1b", 0.7294, 0.5, 0.3552], ["Ag", "1a", 0.4849, 0, 0.1423], ["Ag", "1a", 0.7484, 0, 0.6448], ["Ag", "1b", 0.9739, 0.5, 0.7102], ["Au", "1b", 0.2383, 0.5, 0.2132]], "relaxed_in": "r²SCAN", "starting_structure": "a calculated one from the Open Quantum Materials Database"}, "values": {"sites": {"Au": {"isomer_shift_mm_per_s": null, "quadrupole_splitting_mm_per_s": 1.45, "Vzz_1e21_V_per_m2": 13.3, "asymmetry": 0.43, "Vzz_axis": "at 90° to its shortest bond (to Ag)"}}}, "ground_state": {"method": "r²SCAN", "program": "dft", "energy_above_hull_meV_per_atom": 0, "magnetic_order": "none"}, "notes_on_the_results": {"notes": ["The parameters are for atoms at rest. Velocities are for the γ ray of 77.3 keV. The splitting has the sign of eQVzz, for the ground level's tabulated quadrupole moment Q of +547 mb (Stone, IAEA, INDC(NDS)-0833, 2021).", "At Au the isomer shift comes out as +6.65 mm/s.", "By Löwdin's projections in the DFT code, Au's d orbitals hold 9.72 electrons, and dxy + dx²−y² − (dxz + dyz)/2 − dz² is 0.00, with z along the axis of Vzz. These counts move charge from anions to cations, so they compare only between sites with like neighbours, and to about 0.03 electron. A positive imbalance makes Vzz more positive, but uneven p orbitals, which aren't counted, often outweigh it.", "The isomer shift is against a source in Pt, from the density at the nucleus by a straight line that is fitted to the measured shifts of 12 sites. It misses those by nearly a fifth of their range, so the shift isn't given as a value."]}, "run_times": {"this_property": ["r²SCAN single point with electric field gradients (8 atoms, 1,386 k-points): 95 s on 16 vCPUs (Intel Xeon).", "r²SCAN single point with electric field gradients on a coarser k-mesh as a check (8 atoms, 630 k-points): 3.7 min on 4 vCPUs (Intel Xeon).", "r²SCAN single point (8 atoms, 300 k-points): 26 s on 16 vCPUs (AMD EPYC).", "Together these used 47 vCPU-minutes."]}}